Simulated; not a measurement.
{"formula": "EuBi(PO4)2", "space_group": "I-4m2", "property": "effective masses", "method": {"name": "r²SCAN without spin–orbit coupling or phonons, as the bare bands' conductivity masses, averaged over each edge's carriers at 300 K", "program": "The DFT code and BoltzTraP2 26.3.1"}, "notes": ["A carrier's mass is the harmonic mean over directions.", "The distance to the next band is the least at one k-point, among the states within 0.1 eV of the edge.", "The masses are averaged over magnetic domains.", "A density-of-states mass is that of one band with both spins which would hold as many carriers.", "Spin–orbit coupling on its heavy atoms can change the masses markedly.", "The moments are held in their order, which a real crystal may have lost at 300 K. Another order, even of nearly the same energy, can halve or double a heavy mass.", "Values are capped at 50 mₑ. A heavier mass is only rough, and the interpolation's noise can make it far too light.", "Coordinates of k are in the reciprocal axes of the conventional cell.", "The remaining notes are on the crystal's structure and ground state.", "r²SCAN puts Eu's filled 4f levels too high, which narrows the gap of a compound of divalent Eu or closes it, and its volume can be 5% too small. It also binds trivalent Eu too weakly, by about 0.6 eV for each Eu atom beyond its usual error, in our test against measurement.", "Beside the open 4f shell of trivalent Ce, Eu or Yb, the gap in r²SCAN usually opens at the 4f levels, and was 4 to 8 times too narrow in our tests on five oxides.", "r²SCAN can choose the wrong magnetic order, or give one to a crystal that really has none."], "caution": "Some of these results are doubtful; see the notes after them.", "structure": {"cell": {"a": 7.079, "c": 6.159}, "sites": [["Eu", "2a", 0, 0, 0], ["Bi", "2c", 0, 0.5, 0.25], ["P", "2b", 0, 0, 0.5], ["P", "2d", 0, 0.5, 0.75], ["O", "8i", 0.1698, 0, 0.6572], ["O", "8i", 0.3274, 0, 0.0962]], "relaxed_in": "r²SCAN", "starting_structure": "a calculated one, made by putting other elements into a structure from the Materials Project or the Crystallography Open Database and relaxing it with the learned potential PET-OMat"}, "values": {"electron_mass_mₑ": 35, "electron_masses_by_direction_mₑ": {"in the ab plane": "over 50", "along c": 15}, "electron_density_of_states_mass_mₑ": 21, "effective_density_of_conduction_states_at_300_K_per_cm3": 2.4e+21, "conduction_bottom_at": "near k = (0.15, 0.15, 0.44)", "distance_to_the_next_conduction_band_of_its_spin_eV": 4.84, "distance_to_the_conduction_bottom_of_the_other_spin_eV": 3.84, "hole_mass_mₑ": 1.4, "hole_masses_by_direction_mₑ": {"in the ab plane": 1.0, "along c": 5.7}, "hole_density_of_states_mass_mₑ": 1.0, "effective_density_of_valence_states_at_300_K_per_cm3": 2.5e+19, "valence_top_at": "zone-boundary point k = (0.5, 0.5, 0)", "distance_to_the_next_valence_band_of_its_spin_eV": 0.21, "distance_to_the_valence_top_of_the_other_spin_eV": 0.16}, "ground_state": {"method": "r²SCAN", "program": "dft", "energy_above_hull_meV_per_atom": 17, "magnetic_order": "ferromagnetic", "kind_of_order_is_decided_in_this_method": false}, "notes_on_the_results": {"notes": ["Electrons, whose edge lies at a point near k = (0.15, 0.15, 0.44): 120 mₑ in the ab plane and 14.8 along c, with a harmonic mean of 35.4. Their density-of-states mass, that of one band with both spins which would hold as many carriers as all their valleys do, is 21.0 mₑ. At the edge's own wavevector, the next band of its spin lies 5.42 eV higher. Among the states within 0.1 eV of the edge, that vertical distance falls to about 4.84 eV. The other spin's edge lies about 3.84 eV higher.", "HSE06 puts the conduction bottom near k = (0.33, 0.33, 0.4), so the electrons' masses may differ from these.", "The gap of these bands, 0.36 eV, is well under HSE06's, 2.79, so their edges may be other states than the real ones, or have other shapes.", "The remaining notes are on the crystal's structure and ground state.", "Its Eu has a moment of about 6 μB, which marks it as trivalent, or nearly so. The real trivalent ion has no moment in its ground state, since its orbital moment, which is left out here, cancels its spin. r²SCAN also puts its one empty majority-spin 4f level at or just above the Fermi level, which closes any real gap or makes it far too narrow.", "The magnetic order is undecided, since the lowest states are too close to rank with confidence.", "The gap depends on the order: in r²SCAN and on the same k-points, another state, with opposed spins and no net moment, has a gap that is 0.06 eV wider."], "on_the_method": {"known_error": "We have no test on magnets or on bands as narrow as its electrons', whose masses depend strongly on the functional, and whose real carriers often hop as small polarons."}}, "run_times": {"this_property": ["r²SCAN single point with band energies, 5 runs (12 atoms, 240 k-points, spin-polarised): from 16 s (bands at 64 k-points) to 49 s (bands at 320 k-points) on 16 vCPUs (Intel Xeon), summing to 2.6 min.", "r²SCAN single point with band energies (12 atoms, 240 k-points, bands at 1 k-point, spin-polarised): 33 s on 4 vCPUs (Intel Xeon).", "BoltzTraP2, band interpolation and Boltzmann transport (12 atoms, 6 bands, 403 irreducible k-points): 6 s on 4 vCPUs (AMD EPYC).", "Together these used 44 vCPU-minutes."]}}